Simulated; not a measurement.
{"formula": "TaCu4Zn5", "space_group": "P4/mmm", "property": "plasma frequency and Fermi velocity", "method": {"name": "r²SCAN", "program": "The DFT code and BoltzTraP2 26.3.1", "known_error": "In our tests on 28 metals, its plasma frequencies missed the measured ones by 13% in the median and were mostly too high, most of all in the magnets Fe and FeSn, at 1.7 and 2.6 times the measured."}, "notes": ["BoltzTraP2 interpolated the bands from 1020 irreducible k-points. The sums over the Fermi surface are at 300 K, without spin–orbit coupling. The plasma frequency is Drude's, unscreened. All electrons are taken to have one mean free path λ, which isn't calculated. Correlations that make electrons heavier are left out."], "structure": {"cell": {"a": 2.851, "c": 16.102}, "sites": [["Ta", "1a", 0, 0, 0], ["Cu", "2g", 0, 0, 0.2152], ["Cu", "2g", 0, 0, 0.4057], ["Zn", "1d", 0.5, 0.5, 0.5], ["Zn", "2h", 0.5, 0.5, 0.1209], ["Zn", "2h", 0.5, 0.5, 0.31]], "relaxed_in": "r²SCAN", "starting_structure": "a calculated one from the Alexandria database"}, "values": {"plasma_frequency_eV": 6.48, "rms_fermi_velocity_1e5_m_per_s": 8.99, "resistivity_times_mean_free_path_1e-16_ohm_m2": 11.0, "lowest_plasma_frequency_eV": 4.71, "highest_plasma_frequency_eV": 7.21, "resistivity_times_mean_free_path_along_best_axis_1e-16_ohm_m2": 8.96, "resistivity_times_mean_free_path_along_worst_axis_1e-16_ohm_m2": 19.8}, "ground_state": {"method": "r²SCAN", "program": "dft", "energy_above_hull_meV_per_atom": 23, "magnetic_order": "none"}, "notes_on_the_results": {"notes": ["The plasma frequency is 7.21 eV in the ab plane and 4.71 along c, with a root mean square of 6.48. On their own k-mesh, these sums have 0.26 states per eV and atom at the Fermi level.", "The resistivity times λ is 8.96 × 10⁻¹⁶ Ω m² in the ab plane and 19.8 along c, with a harmonic mean of 11.0."]}, "run_times": {"this_property": ["r²SCAN single point with band energies (10 atoms, 392 k-points, bands at 70 k-points): 20 s on 4 vCPUs (AMD EPYC).", "r²SCAN single point with band energies, 6 runs (10 atoms, 392 k-points): from 11 s (bands at 162 k-points) to 32 s (bands at 1,020 k-points) on 16 vCPUs (AMD EPYC), summing to 1.8 min.", "BoltzTraP2, band interpolation and Boltzmann transport, 4 runs (10 atoms, 7 bands): from 11 s (70 irreducible k-points) to 16 s (1,020 irreducible k-points) on 4 vCPUs (AMD EPYC), summing to 52 s.", "Together these used 33 vCPU-minutes."]}}